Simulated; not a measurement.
{"formula": "Ca2ThH8", "space_group": "Immm", "property": "spin–orbit splittings at the band edges", "method": {"name": "r²SCAN with spin–orbit coupling", "program": "dft", "known_error": "In our tests on 11 semiconductors with no atom heavier than tellurium, r²SCAN's split-off energies were typically 5% under the measured ones (in Carrier and Wei, arXiv:cond-mat/0403409), while its gaps are usually too narrow, and its spin splittings have had only one test against measurement (Sakano et al., arXiv:1205.3005)."}, "notes": ["The bands, and so the gap, were made self-consistent with spin–orbit coupling, with no atom moved.", "The crystal has an inversion, which with time reversal keeps every level twofold, so no band's spins are split.", "Coordinates of k are in the reciprocal axes of the conventional cell.", "The remaining notes are on the crystal's structure and ground state.", "The gap in r²SCAN is typically 20 to 30% too narrow, by our tests."], "structure": {"cell": {"a": 3.653, "b": 5.645, "c": 11.299}, "sites": [["Ca", "4i", 0, 0, 0.3209], ["Th", "2a", 0, 0, 0], ["H", "4h", 0, 0.2245, 0.5], ["H", "4j", 0.5, 0, 0.139], ["H", "8l", 0, 0.2637, 0.1557]], "relaxed_in": "r²SCAN", "starting_structure": "a calculated one from the Alexandria database"}, "values": {"r²SCAN_gap_without_the_coupling_eV": 1.94, "r²SCAN_gap_with_the_coupling_eV": 1.93, "valence_top_at": "near k = (0, 0.37, 1)", "conduction_bottom_at": "zone-boundary point k = (0.5, 0, 0.5)", "valence_spin_splitting_meV": 0, "valence_spin_splitting_coefficient_α_eV_Å": 0, "conduction_spin_splitting_meV": 0, "conduction_spin_splitting_coefficient_α_eV_Å": 0}, "ground_state": {"method": "r²SCAN", "program": "dft", "energy_above_hull_meV_per_atom": 0, "magnetic_order": "none"}, "notes_on_the_results": {"notes": ["Without the coupling, neither edge is a threefold level that lies clear of the other bands, so no split-off energy is given."]}, "run_times": {"this_property": ["r²SCAN+SOC single point with band energies (11 atoms, 80 k-points, with a search for the band edges over many further k-points): 8 s on 16 vCPUs (AMD EPYC)."]}}